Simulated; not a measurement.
{"formula": "Na2Pt3Ga", "space_group": "R-3m", "property": "optical response and colour of a metal", "method": {"name": "r²SCAN", "program": "dft", "known_error": "In our tests on 21 metals, its reflectance near 633 nm missed the measured one by 4 percentage points in the median, but by 19 to 28 in copper, TiN and AuAl₂, and in an earlier test by 38 in VN."}, "notes": ["The spectrum is that of independent particles, without local fields or spin–orbit coupling. The free electrons' damping isn't calculated, but taken as 0.1 eV. The transitions between bands are smeared by 0.1 eV, and their lifetimes, which would smooth peaks and dips, are left out.", "A reflectance is a flat surface's at normal incidence, and the colour is that of its mirror reflection in daylight. They and ε are means over polarisations. The film is free-standing and has that mean ε, and the sunlight is AM1.5G. The sphere is far smaller than the wavelength, and a value for a range is a mean over photon energy. The dip is the lowest clear local minimum from 390 to 750 nm, and its place is only rough.", "The lowest plasmon is taken as the first energy at which ε₁ rises through zero with an ε₂ under 2, or under 5 if that zero is sharp."], "structure": {"cell": {"a": 5.449, "c": 12.147}, "sites": [["Na", "6c", 0, 0, 0.3793], ["Pt", "9d", 0.5, 0, 0.5], ["Ga", "3a", 0, 0, 0]], "relaxed_in": "r²SCAN", "starting_structure": "a calculated one from the Open Quantum Materials Database"}, "values": {"unscreened_plasma_energy_of_free_electrons_eV": 4.99, "least_unscreened_plasma_energy_over_polarisations_eV": 4.56, "polarisation_of_plasmon_and_onset": "along c", "lowest_plasmon_eV": null, "interband_onset_eV": null, "reflectance_percent": {"450 nm": 52, "550 nm": 55, "633 nm": 58, "650 nm": 59}, "permittivity_at_633_nm": {"ε1": -7.5, "ε2": 16}, "dip_in_reflectance": {"wavelength_nm": 470, "reflectance_percent": 51}, "interband_ε2": {"0.5 eV": 30, "0.75 eV": 27, "1 eV": 21, "1.25 eV": 23, "1.5 eV": 27, "2 eV": 15, "3 eV": 12, "5 eV": 4.2}, "plasmonic_quality_−ε1/ε2_at_633_nm": 0.48, "colour_CIELAB": {"L*": 79, "a*": 2, "b*": 3, "C*": 4}, "sunlight_absorbed_by_an_opaque_piece_percent": 40, "daylight_through_a_10_nm_film_percent": 31, "width_of_hyperbolic_range_eV": 0.0, "absorption_of_a_small_sphere_in_water_um2_per_um3": {"400 to 700 nm": 18, "700 to 1350 nm": 6.4}, "mean_interband_ε2_from_800_to_2500_nm": 25}, "ground_state": {"method": "r²SCAN", "program": "dft", "energy_above_hull_meV_per_atom": 0, "magnetic_order": "none"}, "notes_on_the_results": {"notes": ["The free electrons' plasma energy is 4.99 eV (4.6 across c and 5.7 along c). The plasmon is given for light polarised along c, where the crystal conducts best. That polarisation's ε₁ first rises through zero at 1.77 eV, but with an ε₂ of 11 that is too damped to count as a plasmon. That polarisation has no plasmon up to 24 eV.", "Up to 8 eV, the mean ε₂ of the transitions between bands has a local peak of 28 at 1.6 eV. For light polarised along c, the ε₂ of the transitions between bands is already over 1 at 0.3 eV, the lowest energy that is looked at, so no onset is given.", "At 633 nm, by axis, ε is −13 + 19i across c and 2.5 + 10i along c. Depending on the polarisation, it reflects 68% across c and 39% along c, a contrast of 29 points.", "The absorption of a small sphere of it in water has no strong, clear peak between 0.5 and 5 eV, but rises to 96 μm² per μm³ by 5 eV. The sphere's plasmon needs ε₁ near −3.5 and a small ε₂.", "From 1.77 eV to 3.14 eV, ε₁ is negative for one polarisation and positive for another, and that is the widest of several such stretches. But to count as hyperbolic it has to be larger in size than ε₂ in both, and no such range is 0.05 eV wide. Within that stretch it comes nearest at 2.08 eV, where ε is −10 + 16i across c and 3.8 + 11i along c."]}, "run_times": {"this_property": ["r²SCAN single point with independent-particle optics (6 atoms, 676 k-points, 338-point k-mesh for the optics, 91 bands, k·p interpolation between the k-points): 62 s on 4 vCPUs (Intel Xeon)."]}}